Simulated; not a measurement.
{"formula": "CeRu2Si2", "space_group": "I4/mmm", "property": "the elastic constants, and the bulk, shear and Young's moduli", "method": {"name": "small strains, starting from the crystal as relaxed in r²SCAN+rVV10", "program": "our DFT code", "run_in": "r²SCAN+rVV10", "as_run": ["Our DFT code strained the relaxed crystal, in r²SCAN+rVV10."], "in_general": "The cell is strained slightly along each independent direction, its atoms are relaxed, and the elastic constants are read from the stresses, in the ground state's own method and magnetic order. The moduli are Hill's means for a dense polycrystal at 0 K. They say how a perfect crystal gives at first, and nothing of when it yields or breaks. Our DFT code, VASP or ABINIT gives the forces and stresses, and our own scripts fit the constants to them. Outside our DFT code they also relax the atoms, and they correct VASP's stress for its cutoff."}, "notes": ["Our DFT code strained the relaxed crystal, in r²SCAN+rVV10."], "caution": "Some of these results are doubtful; see the notes after them.", "values": {"bulk_modulus_in_GPa": null, "shear_modulus_in_GPa": null, "Young's_modulus_in_GPa": null}, "structure": {"cell": {"a": 4.189, "c": 9.672}, "sites": [["Ce", "2a", 0, 0, 0], ["Ru", "4d", 0, 0.5, 0.25], ["Si", "4e", 0, 0, 0.3653]], "relaxed_in": "r²SCAN+rVV10", "starting_structure": "a measured one from the Crystallography Open Database"}, "notes_on_the_results": {"notes": ["Stiffness: no reliable result. The energy jumps in a strained cell, as it does where the electrons end in another state, so the stresses give no reliable elastic constants.", "A linear fit to the stresses all the same gives, in GPa, C₁₁ = 274, C₁₂ = 104, C₁₃ = 79.7, C₃₃ = 213, C₄₄ = 79.7, C₆₆ = 126 (atoms relaxed under strains of about 2%, x along a and y in the plane of a and b). Hill's mean of those gives a bulk modulus of 142 GPa and a shear modulus of 88.7 GPa. These numbers may be far off, and don't count as results."]}, "run_times": {"this_calculation": ["Our DFT code, r²SCAN+rVV10 relaxation in a fixed cell for the elastic constants, 5 runs (5 atoms, 16×16×16 k-mesh, spin-polarised): from 2.3 min (2 steps) to 6.1 min (4 steps) on 16 vCPUs, summing to 20 min."]}}